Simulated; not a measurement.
{"formula": "Ba3CaIr2O9", "space_group": "C2/c", "property": "electric field gradients and quadrupole couplings", "method": {"name": "r²SCAN", "program": "dft", "known_error": "These runs use the DFT code's usual PAW data, as the ground state did."}, "notes": ["The gradients are for atoms at rest. Vzz is the tensor's principal value of largest size. A coupling is the size of eQVzz/h, for the isotope's tabulated quadrupole moment Q (Stone, IAEA, INDC(NDS)-0833, 2021). A site's number counts its element's sites in the structure's order.", "Spin–orbit coupling is left out, which can move the gradients at and beside Ir. In our tests it moved some heavy elements' by next to nothing, and Bi's in Bi₂Se₃ by over half.", "The gradient at Ir depends on how its open d shell is filled, which spin–orbit coupling, left out here, can change. In our tests on four salts of Fe with nearly degenerate d orbitals, the splittings were mostly 1.6 to 3 times too large.", "The remaining notes are on the crystal's structure and ground state.", "The crystal's structure is within 0.1 Å of space group P6_3/mmc.", "Without a U, r²SCAN can turn an insulating oxide or halide with moments into a metal.", "The magnetic orders were compared without spin–orbit coupling, which is strong on Ir, and can change which is lowest.", "r²SCAN can give a metal moments that are too large, or that the real one lacks, and can choose the wrong order."], "caution": "The crystal's structure or ground state is in some doubt; see the notes after the results.", "structure": {"cell": {"a": 5.895, "b": 10.217, "c": 14.572, "beta": 90.3}, "sites": [["Ba", "4e", 0, -0.0001, 0.25], ["Ba", "8f", 0.001, 0.3333, 0.5863], ["Ca", "4a", 0, 0, 0], ["Ir", "8f", 0.0022, 0.3332, 0.1638], ["O", "4e", 0, 0.4886, 0.25], ["O", "8f", 0.0041, 0.1795, 0.0882], ["O", "8f", 0.2268, 0.4103, 0.4131], ["O", "8f", 0.2334, 0.2554, 0.2515], ["O", "8f", 0.2354, 0.4104, 0.09]], "relaxed_in": "r²SCAN", "starting_structure": "a calculated one from the Materials Project"}, "values": {"sites": {"Ba1": {"Vzz_1e21_V_per_m2": 3.52, "asymmetry": 0.41, "isotope": "137Ba", "quadrupole_coupling_size_MHz": 20.1, "highest_NQR_line_MHz": 10.3}, "Ba2": {"Vzz_1e21_V_per_m2": 3.28, "asymmetry": 0.1, "isotope": "137Ba", "quadrupole_coupling_size_MHz": 18.7, "highest_NQR_line_MHz": 9.39}, "Ca": {"Vzz_1e21_V_per_m2": 0.24, "asymmetry": 0.08, "isotope": "43Ca", "quadrupole_coupling_size_MHz": 0.234, "highest_NQR_line_MHz": 0.05}, "Ir": {"Vzz_1e21_V_per_m2": 21.0, "asymmetry": 0.03, "Vzz_axis": "along c", "isotope": "191Ir", "quadrupole_coupling_size_MHz": 414, "highest_NQR_line_MHz": 207}, "O1": {"Vzz_1e21_V_per_m2": -6.13, "asymmetry": 0.06, "isotope": "17O", "quadrupole_coupling_size_MHz": 3.8, "highest_NQR_line_MHz": 1.14}, "O2": {"Vzz_1e21_V_per_m2": 8.01, "asymmetry": 0.12, "isotope": "17O", "quadrupole_coupling_size_MHz": 4.96, "highest_NQR_line_MHz": 1.48}, "O3": {"Vzz_1e21_V_per_m2": 8.04, "asymmetry": 0.13, "isotope": "17O", "quadrupole_coupling_size_MHz": 4.98, "highest_NQR_line_MHz": 1.49}, "O4": {"Vzz_1e21_V_per_m2": -6.39, "asymmetry": 0.05, "isotope": "17O", "quadrupole_coupling_size_MHz": 3.95, "highest_NQR_line_MHz": 1.19}, "O5": {"Vzz_1e21_V_per_m2": 8.04, "asymmetry": 0.13, "isotope": "17O", "quadrupole_coupling_size_MHz": 4.98, "highest_NQR_line_MHz": 1.49}}}, "ground_state": {"method": "r²SCAN", "program": "dft", "energy_above_hull_meV_per_atom": 8, "magnetic_order": "antiferromagnetic"}, "notes_on_the_results": {"notes": ["Among the atoms of Ir, Vzz lies along 2 different directions.", "By Löwdin's projections in the DFT code, Ir's d orbitals hold 6.83 electrons, and dxy + dx²−y² − (dxz + dyz)/2 − dz² is +0.28, with z along the axis of Vzz. These counts move charge from anions to cations, so they compare only between sites with like neighbours, and to about 0.03 electron. A positive imbalance makes Vzz more positive, but uneven p orbitals, which aren't counted, often outweigh it.", "The gradient at Ir is less sure than the known error says.", "At Ba1, Ba2, Ca, O1, O2, O3, O4 and O5, a coarser mesh of k-points may change the gradient by up to a quarter, or by 0.04 × 10²¹ V/m² where it is small.", "The gradients are those of the magnetic state, whose order, uneven filling of the orbitals or slight distortion can give a site a gradient or an asymmetry that the structure's symmetry forbids. Where it makes a site's atoms differ, the largest is given. Vzz runs from −6.39 to −6.13 at O4. An NQR line leaves out the hyperfine field of that order, which would split it.", "The remaining notes are on the crystal's structure and ground state.", "Another structure of this formula, one from the Materials Project in space group P-3m1, lies 5 meV per atom below the crystal.", "In its magnetic order, a distortion strains the crystal by up to 0.5% and shifts atoms by up to 0.06 Å, which is averaged out in the structure that is given.", "By the formula's charges, its Ir has four 5d electrons, and in an octahedron spin–orbit coupling usually leaves such an ion with no moment (J = 0). So the real crystal may well have no moments on Ir, and no order of them. In our tests K₂OsBr₆ and Ba₂YIrO₆ kept their moments even with the coupling, though both are really non-magnetic (Warzanowski et al., doi:10.1103/PhysRevB.108.125120, 2023; and Hammerath et al., arXiv:1707.06027, 2017).", "We don't give the band gap with spin–orbit coupling, which is in doubt."]}, "run_times": {"this_property": ["r²SCAN single point with electric field gradients (60 atoms, 112 k-points, spin-polarised): 9.5 min on 16 vCPUs (Intel Xeon).", "r²SCAN single point with electric field gradients on a coarser k-mesh as a check (60 atoms, 60 k-points, spin-polarised): 2.1 min on 16 vCPUs (Intel Xeon).", "r²SCAN single point (60 atoms, 120 k-points, spin-polarised): 15 min on 16 vCPUs (AMD EPYC).", "Together these used 7.0 vCPU-hours."]}}